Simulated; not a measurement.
{"formula": "BaRhSiN", "space_group": "P4/nmm", "property": "optical response and colour of a metal", "method": {"name": "r²SCAN", "program": "dft", "known_error": "In our tests on 21 metals, its reflectance near 633 nm missed the measured one by 4 percentage points in the median, but by 19 to 28 in copper, TiN and AuAl₂, and in an earlier test by 38 in VN."}, "notes": ["The spectrum is that of independent particles, without local fields or spin–orbit coupling. The free electrons' damping isn't calculated, but taken as 0.1 eV. The transitions between bands are smeared by 0.1 eV, and their lifetimes, which would smooth peaks and dips, are left out.", "A reflectance is a flat surface's at normal incidence, and the colour is that of its mirror reflection in daylight. They and ε are means over polarisations. The film is free-standing and has that mean ε, and the sunlight is AM1.5G. The sphere is far smaller than the wavelength, and a value for a range is a mean over photon energy.", "The lowest plasmon is taken as the first energy at which ε₁ rises through zero with an ε₂ under 2, or under 5 if that zero is sharp. The strongest peak of energy loss can lie far higher. Over 8 eV ε₁ often grazes zero, so the plasmon can be many eV wide, and another zero could have counted. Its energy hasn't been tested against measurement."], "caution": "The crystal's structure or ground state is in some doubt; see the notes after the results.", "values": {"unscreened_plasma_energy_of_free_electrons_eV": 1.54, "least_unscreened_plasma_energy_over_polarisations_eV": 0.75, "polarisation_of_plasmon_and_onset": "across c", "lowest_plasmon_eV": 12.1, "interband_onset_eV": null, "reflectance_percent": {"450 nm": 35, "550 nm": 38, "633 nm": 40, "650 nm": 40}, "permittivity_at_633_nm": {"ε1": 7.5, "ε2": 12}, "interband_ε2": {"0.5 eV": 35, "0.75 eV": 13, "1 eV": 4.3, "1.25 eV": 5.8, "1.5 eV": 8.0, "2 eV": 12, "3 eV": 8.1, "5 eV": 3.8}, "colour_CIELAB": {"L*": 68, "a*": 1, "b*": 5, "C*": 5}, "sunlight_absorbed_by_an_opaque_piece_percent": 62, "daylight_through_a_10_nm_film_percent": 38, "width_of_hyperbolic_range_eV": 0.0, "absorption_of_a_small_sphere_in_water_um2_per_um3": {"400 to 700 nm": 19, "700 to 1350 nm": 6.7}, "mean_interband_ε2_from_800_to_2500_nm": 11}, "structure": {"origin_choice": 2, "cell": {"a": 4.125, "c": 8.666}, "sites": [["Ba", "2c", 0.25, 0.25, 0.3445], ["Rh", "2a", 0.75, 0.25, 0], ["Si", "2c", 0.25, 0.25, 0.8632], ["N", "2c", 0.25, 0.25, 0.6682]], "relaxed_in": "r²SCAN", "starting_structure": "a guess, made by putting other elements into another crystal's structure, and relaxing or resizing it with learned potentials"}, "ground_state": {"method": "r²SCAN", "program": "dft", "energy_above_hull_meV_per_atom": 0, "magnetic_order": "none"}, "notes_on_the_results": {"notes": ["The free electrons' plasma energy is 1.54 eV (1.8 across c and 0.8 along c). The plasmon is given for light polarised across c, where the crystal conducts best. That polarisation's ε₁ first rises through zero at 0.19 eV, but with an ε₂ of 99 that is too damped to count as a plasmon. The lowest zero that is sharp, or has little loss, is the plasmon at 12.10 eV.", "Up to 8 eV, the mean ε₂ of the transitions between bands has local peaks of 12 at 2.0 eV and 5.6 at 6.8 eV. For light polarised across c, the ε₂ of the transitions between bands is already over 1 at 0.3 eV, the lowest energy that is looked at, so no onset is given. A clear window, in which it stays under 1 just above the plasmon, is looked for only where the plasmon lies under 5 eV.", "At 633 nm, depending on the polarisation, it reflects 39% across c and 43% along c, a contrast of 4 points.", "Between 0.5 and 5 eV, a small sphere of it in water absorbs with its most prominent peak at 4.87 eV, where its cross-section for each volume is 44 μm² per μm³ and ε is 0.89 + 4.3i for the polarisation that absorbs most. The sphere's plasmon needs ε₁ near −3.5 and a small ε₂.", "From 0.3 eV, the lowest energy that is looked at, to 1.03 eV, ε₁ is negative for one polarisation and positive for another, and that is the widest of several such stretches. But to count as hyperbolic it has to be larger in size than ε₂ in both, and no such range is 0.05 eV wide. Within that stretch it comes nearest at 0.84 eV, where ε is −10 + 11i across c and 10 + 1.7i along c.", "The remaining notes are on the crystal's structure and ground state.", "The ground state's bands, in r²SCAN, touch or overlap only slightly, and that functional can close a real gap."]}, "run_times": {"this_property": ["r²SCAN single point with independent-particle optics (8 atoms, 384 k-points, 64 empty bands): 16 min on 4 vCPUs (AMD EPYC)."]}}